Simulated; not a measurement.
{"formula": "Nb2Ni9Au", "space_group": "P4/mmm", "property": "Mössbauer parameters", "of": {"nucleus": "197Au"}, "method": {"name": "r²SCAN", "program": "dft", "known_error": "Those of linear gold(I) were 11 to 38% too small, and those of square-planar gold(III) up to 1.9 mm/s off, most of all where the measured one is near zero."}, "notes": ["Spin–orbit coupling is left out, which can move the gradients at and beside Au. In our tests it moved some heavy elements' by next to nothing, and Bi's in Bi₂Se₃ by over half.", "The line was fitted to shifts from −1.47 to +2.45 mm/s, so one outside that range may be further off."], "structure": {"cell": {"a": 3.644, "c": 10.938}, "sites": [["Nb", "2g", 0, 0, 0.3289], ["Ni", "1c", 0.5, 0.5, 0], ["Ni", "2e", 0, 0.5, 0.5], ["Ni", "2h", 0.5, 0.5, 0.3376], ["Ni", "4i", 0, 0.5, 0.1736], ["Au", "1a", 0, 0, 0]], "relaxed_in": "r²SCAN", "starting_structure": "a guess, made by putting other elements into a known structure and scaling its cell"}, "values": {"sites": {"Au": {"isomer_shift_mm_per_s": null, "quadrupole_splitting_mm_per_s": -0.16, "Vzz_1e21_V_per_m2": -1.53, "asymmetry": 0, "Vzz_axis": "along c"}}}, "ground_state": {"method": "r²SCAN", "program": "dft", "energy_above_hull_meV_per_atom": 53, "magnetic_order": "none", "kind_of_order_is_decided_in_this_method": false}, "notes_on_the_results": {"notes": ["The parameters are for atoms at rest. Velocities are for the γ ray of 77.3 keV. The splitting has the sign of eQVzz, for the ground level's tabulated quadrupole moment Q of +547 mb (Stone, IAEA, INDC(NDS)-0833, 2021).", "At Au the isomer shift comes out as +3.22 mm/s.", "By Löwdin's projections in the DFT code, Au's d orbitals hold 9.69 electrons, and dxy + dx²−y² − (dxz + dyz)/2 − dz² is −0.01, with z along the axis of Vzz. These counts move charge from anions to cations, so they compare only between sites with like neighbours, and to about 0.03 electron. A positive imbalance makes Vzz more positive, but uneven p orbitals, which aren't counted, often outweigh it.", "The isomer shift is against a source in Pt, from the density at the nucleus by a straight line that is fitted to the measured shifts of 12 sites. It misses those by nearly a fifth of their range, so the shift isn't given as a value."]}, "run_times": {"this_property": ["r²SCAN single point with electric field gradients (12 atoms, 1,296 k-points): 99 s on 4 vCPUs (Intel Xeon).", "r²SCAN single point with electric field gradients on a coarser k-mesh as a check (12 atoms, 588 k-points): 40 s on 4 vCPUs (Intel Xeon).", "r²SCAN single point (12 atoms, 784 k-points): 52 s on 4 vCPUs (AMD EPYC).", "Together these used 13 vCPU-minutes."]}}